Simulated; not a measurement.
{"formula": "BaYPd2As2", "space_group": "P-3m1", "property": "relaxed structure and formation energy", "method": {"name": "r²SCAN", "program": "dft", "known_error": "On compounds other than oxides and halides in our tests, it missed measured formation enthalpies by 0.06 eV per atom and volumes by 1.6% on average. Its competing phases and elements may have used any of our builds. Put on one zero, their energies agreed within 0.13 meV per atom in nine of ten, but about one magnetic run in fifty ended in another state."}, "notes": ["A learned potential took the relaxation's first steps, and DFT finished it. No distortion of lower symmetry was looked for, except any that an order of spins or orbitals brings, so the crystal may be unstable against one.", "The hull is built from a list of measured and predicted phases of these elements, in the same method. Most of those were relaxed by a learned potential and then loosely by DFT, which in a few left the potential's cell as it was.", "In our tests the cohesive energies of 22 transition metals missed by 0.4 eV per atom on average, and a compound carries its elements' errors in proportion.", "The states at the Fermi level are averaged over about 0.1 eV.", "Our list of phases has no other structure of this formula, so none was compared."], "values": {"formation_energy_eV_per_atom": -1.213, "energy_above_hull_meV_per_atom": 0, "cohesive_energy_eV_per_atom": 4.56, "band_gap_eV": 0.0, "states_at_fermi_level_per_eV_per_atom": 0.23, "unenhanced_sommerfeld_coefficient_mJ_per_K2_per_mol_of_atoms": 0.54, "density_g_per_cm3": 7.08, "volume_Å3_per_atom": 23.02, "magnetic_order": "none", "dimensions_of_bonding": 3, "is_polar": false, "nearest_neighbours_Å": {"Pd–As": 2.5, "Y–Pd": 3.1, "Ba–As": 3.45}, "neighbours": {"Ba": "6 As at 3.45 Å [BaAs₆ octahedron, angles 78 to 102°]", "Y": "6 Pd at 3.10 Å and 6 As at 3.12 Å [YAs₆ octahedron]", "Pd": "3 As at 2.50 Å and 3 Y at 3.10 Å [PdAs₃ trigonal plane]", "As": "3 Pd at 2.50 Å, 3 Y at 3.12 Å and 3 Ba at 3.45 Å"}, "shortest_distances_of_other_pairs_Å": {"Ba–Pd": 3.48}, "lowest_mixture_of_other_formulas": [{"formula": "BaPd3As", "space_group": "I4_1md", "share_of_atoms": 0.417, "formation_energy_eV_per_atom": -0.769, "structure_is_by_analogy": true}, {"formula": "YAs", "space_group": "Fm-3m", "share_of_atoms": 0.333, "formation_energy_eV_per_atom": -1.816, "structure_is_from": "the Materials Project"}, {"formula": "BaPdAs", "space_group": "P-6m2", "share_of_atoms": 0.25, "formation_energy_eV_per_atom": -1.069, "structure_is_from": "the Materials Project"}], "energy_above_that_mixture_meV_per_atom": -20}, "structure": {"cell": {"a": 4.329, "c": 8.512}, "sites": [["Ba", "1a", 0, 0, 0], ["Y", "1b", 0, 0, 0.5], ["Pd", "2d", "1/3", "2/3", 0.2851], ["As", "2d", "1/3", "2/3", 0.7202]], "relaxed_in": "r²SCAN", "before_relaxation": {"source": "a calculated one from the Alexandria database", "space_group": "P-3m1", "cell": {"a": 4.36, "c": 8.561}, "sites": [["Ba", "1a", 0, 0, 0], ["Y", "1b", 0, 0, 0.5], ["Pd", "2d", "1/3", "2/3", 0.2863], ["As", "2d", "1/3", "2/3", 0.7195]]}}, "notes_on_the_results": {"notes": ["Through its 6 As, Ba shares faces with 2 Y, edges with 6 Ba and 6 Pd, and corners with 12 Y and 6 Pd. Through its 6 As, Y shares faces with 2 Ba, edges with 6 Y and 6 Pd, and corners with 12 Ba and 6 Pd. Through its 3 As, Pd shares edges with 3 Ba and 3 Y, and corners with 3 Ba, 3 Y and 6 Pd (Pd–As–Pd 120°).", "The formation energy is relative to bcc Ba, hcp Y (ferromagnetic in r²SCAN, unlike the real metal; the moments lower that metal by about 40 meV per Y atom), fcc Pd (ferromagnetic in r²SCAN, unlike the real metal; the moments lower that metal by about 10 meV per Pd atom) and black As (not its usual form).", "The relaxed crystal is itself among the listed phases, one from Alexandria.", "No lower state came from starting with parallel spins."]}, "run_times": {"relaxation_and_ground_state": ["The learned potential PET-MAD, first guess at the structure, which DFT may not use (6 atoms): 15 s on 4 vCPUs (AMD EPYC).", "r²SCAN single point, 5 runs (6 atoms): from 8 s (243 k-points, light settings) to 17 s (882 k-points) on 4 vCPUs (AMD EPYC), summing to 56 s.", "r²SCAN relaxation (6 atoms, 375 k-points, 6 steps): 19 s on 4 vCPUs (AMD EPYC).", "r²SCAN single point with band energies (6 atoms, 405 k-points, bands at 208 k-points): 18 s on 4 vCPUs (AMD EPYC).", "Together these used 7.2 vCPU-minutes."]}}